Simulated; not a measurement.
{"formula": "CdS", "space_group": "P6_3mc", "property": "a dopant's or impurity's charge states, levels and formation energy", "of": {"defect": "W on Cd's site"}, "series": ["Guests on Cd's site in CdS (P6_3mc)", "W on Cd's site in different crystals"], "results": {"r²SCAN+rVV10": {"method": {"name": "r²SCAN+rVV10 supercell at one k-point, searched from several starting structures in PBEsol, corrected for its size, and set against HSE06's band edges, with the energies of the states that are stable or nearly so from a larger supercell of 96 atoms", "program": "VASP 6.6.1 for the supercells and the alignment of the band edges, and our DFT code for the host's permittivities, gap in HSE06 and competing phases, with our own scripts for the search, the relaxations and the size correction", "known_error": "As it's run here, against 33 measured levels of 4d and 5d metals on a site (21 in Si or Ge), this method was 0.18 eV off on average, or 14% of the gap (35% at worst), and mostly too high, where guessing mid-gap is 26% off. Any that it didn't find in the gap (5) count as at its edge. That passed our mark. The tests of the method as it's run here weren't blind: the calculation, and our rules for which values count, were refined after results on those cases had been seen, though nothing was fitted to them. Formation energies were checked only for 8 interstitial 3d metals in Si, and were 0.43 eV (16%) from measured ones on average, and mostly too low.", "formation_energies": "They are VASP's, all lowered by 0.04 eV, which is our DFT code's difference from it on single points at a charge of +2, each with its own elements. That is because VASP's PAW files here are lighter."}, "values": {"host_band_gap_in_HSE06_eV": 2.23, "stable_charges": [3, 2, 1, 0], "further_charges_may_be_stable": true, "transition_levels": [{"charges": "+3/+2", "above_valence_band_eV": 0.21, "below_conduction_band_eV": 2.02}, {"charges": "+2/+1", "above_valence_band_eV": 1.79, "below_conduction_band_eV": 0.44}, {"charges": "+1/0", "above_valence_band_eV": null, "below_conduction_band_eV": null}], "formation_energy_with_fermi_level_at_valence_band_top_eV": {"+4": -0.11, "+3": -0.18, "+2": 0.03, "+1": 1.82, "0": null}, "formation_energy_with_fermi_level_in_mid_gap_eV": 2.26, "growth_for_these_energies": {"favours_the_defect": "most", "chemical_potentials_from_elements_at_0_K_eV": {"W": 0.0, "Cd": -0.2}, "in_equilibrium_with": ["elemental W", "solid WS₂ from the Materials Project"]}, "unpaired_electrons": {"+3": 1, "+2": 2, "+1": null}}, "bader_charges": {"method": "Bader's partition of r²SCAN+rVV10's density in our DFT code, on VASP's structures and spins, in units of e. They are usually much smaller than formal charges.", "by_the_cell's_charge": {"+3": {"guest": 1.79, "atom_that_it_replaces": 0.94, "nearest_neighbours": [{"element": "S", "count": 4, "mean_charge": -0.83, "in_the_perfect_crystal": -0.94}]}, "+2": {"guest": 1.64, "atom_that_it_replaces": 0.94, "nearest_neighbours": [{"element": "S", "count": 4, "mean_charge": -0.89, "in_the_perfect_crystal": -0.94}]}, "+1": {"guest": 1.46, "atom_that_it_replaces": 0.94, "nearest_neighbours": [{"element": "S", "count": 4, "mean_charge": -0.94, "in_the_perfect_crystal": -0.94}]}}}, "second_code": {"method": "Our DFT code repeated the stable states in r²SCAN+rVV10 as single points on VASP's structures and spins, with its own PAW files and its own energies of the elements. It then searched each for a lower electronic state, with the spin free and the atoms held. The structures, the band edges, any change in a larger supercell and any hydrogen-like estimate are taken from the first calculation, so those aren't checked.", "levels_above_valence_band": {"(+3/+2)": {"VASP_eV": 0.21, "dft_eV": 0.25, "difference_as_percent_of_the_gap": 1.8}, "(+2/+1)": {"VASP_eV": 1.79, "dft_eV": 1.81, "difference_as_percent_of_the_gap": 1.2}}, "formation_energy_from_the_elements_in_mid_gap": {"VASP_eV": 2.5, "dft_eV": 2.46, "difference_as_percent": -1.8}, "search_by_charge": {"+3": "It found no state more than 0.05 eV lower.", "+2": "It found no state more than 0.05 eV lower.", "+1": "It found no state more than 0.05 eV lower."}}}, "HSE06": {"method": {"name": "HSE06 supercell at one k-point, with the atoms relaxed from where r²SCAN+rVV10 left them after a search in PBEsol, and corrected for its size, with r²SCAN+rVV10's changes of energy in a larger supercell of 96 atoms", "program": "Our DFT code, after the semilocal runs in VASP 6.6.1, with our own scripts for the search, the relaxations and the size correction", "known_error": "As it's run here, against 33 measured levels of 4d and 5d metals on a site (21 in Si or Ge), this method was 0.12 eV off on average, or 10% of the gap (32% at worst), and mostly too high, where guessing mid-gap is 26% off. Any that it didn't find in the gap (6) count as at its edge. That passed our mark. The tests of the method as it's run here weren't blind: the calculation, and our rules for which values count, were refined after results on those cases had been seen, though nothing was fitted to them."}, "values": {"host_band_gap_eV": 2.23, "stable_charges": [3, 2, 1, 0], "further_charges_may_be_stable": true, "transition_levels": [{"charges": "+3/+2", "above_valence_band_eV": 0.2, "below_conduction_band_eV": 2.03}, {"charges": "+2/+1", "above_valence_band_eV": 1.78, "below_conduction_band_eV": 0.45}, {"charges": "+1/0", "above_valence_band_eV": null, "below_conduction_band_eV": null}], "capture_of_a_carrier": {"charge_before": 1, "captures": "hole", "zero_phonon_line_eV": 1.78, "relaxation_energy_eV": 0.48, "mean_phonon_energy_meV": 35, "huang_rhys_factor": 13.7, "classical_barrier_to_nonradiative_capture_eV": 0.89, "emission_peak_if_radiative_eV": 1.3, "emission_width_at_300_K_eV": 0.4}}}, "DD-RSH-CAM": {"method": {"name": "DD-RSH-CAM supercell at one k-point, with the atoms relaxed from where r²SCAN+rVV10 left them after a search in PBEsol, and corrected for its size, with r²SCAN+rVV10's changes of energy in a larger supercell of 96 atoms", "program": "Our DFT code, after the semilocal runs in VASP 6.6.1, with our own scripts for the search, the relaxations and the size correction", "known_error": "As it's run here, against 31 measured levels of 4d and 5d metals on a site (21 in Si or Ge), this method was 0.17 eV off on average, or 13% of the gap (32% at worst), and mostly too high, where guessing mid-gap is 25% off. Any that it didn't find in the gap (6) count as at its edge. That passed our mark. It gave no value for 2 more. The tests of the method as it's run here weren't blind: the calculation, and our rules for which values count, were refined after results on those cases had been seen, though nothing was fitted to them."}, "values": {"host_band_gap_eV": 2.81, "stable_charges": [4, 3, 2, 1, 0], "transition_levels": [{"charges": "+4/+3", "above_valence_band_eV": 0.11, "below_conduction_band_eV": 2.7}, {"charges": "+3/+2", "above_valence_band_eV": 0.36, "below_conduction_band_eV": 2.45}, {"charges": "+2/+1", "above_valence_band_eV": 2.06, "below_conduction_band_eV": 0.75}, {"charges": "+1/0", "above_valence_band_eV": 2.76, "below_conduction_band_eV": 0.05}], "capture_of_a_carrier": {"charge_before": 1, "captures": "hole", "zero_phonon_line_eV": 2.06, "relaxation_energy_eV": 0.55, "mean_phonon_energy_meV": 36, "huang_rhys_factor": 15.1, "classical_barrier_to_nonradiative_capture_eV": 1.05, "emission_peak_if_radiative_eV": 1.51, "emission_width_at_300_K_eV": 0.43}}}}, "formation_energy_from_the_elements_in_mid_gap": {"about": "The guest comes from its element at 0 K, and any atom that it replaces returns to its own, so no compound limits their chemical potentials. The Fermi level is in the middle of HSE06's gap, and each method has its own lowest charge there. The elements have r²SCAN's structures and magnetic orders in each method, but for weak moments and moves worth under 0.05 eV, and any change that r²SCAN found in a larger supercell is added in each. Unless it's noted otherwise, the r²SCAN and rev-vdW-DF2 values are VASP's, shifted by our DFT code's difference from it on single points in r²SCAN. The HSE06 value comes from the same code and supercells as its levels, with no dispersion forces. The rev-vdW-DF2 value comes from single points in VASP on r²SCAN's structures and spins, at each charge within 0.5 eV of the lowest in r²SCAN. HSE06's and rev-vdW-DF2's formation energies haven't been checked against measurements. HSE06's value rests on elemental W, and a hybrid is poorly suited to a metal with partly filled d bands.", "r²SCAN+rVV10": {"program": "VASP, shifted towards our DFT code", "charge": 2, "energy_eV": 2.46}, "HSE06": {"program": "our DFT code", "charge": 2, "energy_eV": 2.39, "by_charge_with_fermi_level_at_valence_band_top_eV": {"+3": -0.04, "+2": 0.16, "+1": 1.94}}, "rev-vdW-DF2": {"program": "VASP, shifted towards our DFT code", "charge": 2, "energy_eV": 2.49}, "agreement": {"on_the_sign": "they agree", "spread_eV": 0.1, "spread_as_percent_of_the_mean_size": 4}}, "explaining_quantities": {"about": "These are for the first supercell, and the charges that came out stable, except those whose energy is only an estimate. Each functional relaxes from the last one's structure, and stops once it's predicted to gain under 8 meV more (16 in r²SCAN, after its first step), so distances may be a few hundredths of an Å off its own minimum, or still the last one's. One k-point can split bonds that should be equal, by as much as 6% for a soft centre in a narrow gap, and so a splitting of that size doesn't show a real distortion. A guest's move off its site may be false too. Orbitals are Kohn–Sham ones at the supercell's one k-point, which misses the band edges, and count from that functional's own valence-band top with no correction for the cell's charge, so they aren't transition levels. The nearest atoms needn't all be bonded.", "host_band_edges_on_r²SCAN+rVV10's_structure_with_the_mean_potentials_aligned": {"r²SCAN+rVV10": {"valence_band_top_eV": 0.0, "conduction_band_bottom_eV": 1.6}, "HSE06": {"valence_band_top_eV": -0.38, "conduction_band_bottom_eV": 1.85}}, "host_static_permittivity_in_r²SCAN_principal_values": [8.5, 8.5, 9.1], "r²SCAN+rVV10": {"moments_and_shares": "within VASP's atomic spheres", "nearest_atoms_of_the_replaced_atom_Å": {"S": [2.53, 2.53, 2.53, 2.54]}, "by_charge": {"+3": {"no_atom_moved_in_this_functional": true, "nearest_atoms_Å": {"S": [2.25, 2.26, 2.26, 2.26]}, "guest_off_its_site_Å": 0.01, "largest_move_of_a_host_atom_Å": 0.29, "the_cell's_moment_μB": 1, "moment_on_the_guest_μB": 0.75, "highest_filled_orbital": {"eV": 0.48, "percent_on_the_guest": 64}, "lowest_empty_orbital": {"eV": 0.8, "percent_on_the_guest": 68}}, "+2": {"no_atom_moved_in_this_functional": true, "nearest_atoms_Å": {"S": [2.3, 2.3, 2.3, 2.31]}, "guest_off_its_site_Å": 0.02, "largest_move_of_a_host_atom_Å": 0.25, "the_cell's_moment_μB": 2, "moment_on_the_guest_μB": 1.49, "highest_filled_orbital": {"eV": 0.57, "percent_on_the_guest": 65}, "lowest_empty_orbital": {"eV": 1.96, "percent_on_the_guest": 52}}, "+1": {"is_settled": false, "nearest_atoms_Å": {"S": [2.35, 2.36, 2.37, 2.37]}, "guest_off_its_site_Å": 0.1, "largest_move_of_a_host_atom_Å": 0.26, "the_cell's_moment_μB": 3, "moment_on_the_guest_μB": 2.12, "highest_filled_orbital": {"eV": 1.69, "percent_on_the_guest": 63}, "lowest_empty_orbital": {"eV": 2.32, "percent_on_the_guest": 26}}}}, "HSE06": {"moments_and_shares": "Hirshfeld's and Voronoi's, in our DFT code", "nearest_atoms_of_the_replaced_atom_Å": {"S": [2.53, 2.53, 2.53, 2.54]}, "by_charge": {"+3": {"nearest_atoms_Å": {"S": [2.25, 2.25, 2.25, 2.26]}, "guest_off_its_site_Å": 0.02, "largest_move_of_a_host_atom_Å": 0.3, "the_cell's_moment_μB": 1, "moment_on_the_guest_μB": 0.69, "highest_filled_orbital": {"eV": 0.45, "percent_on_the_guest": 42}, "lowest_empty_orbital": {"eV": 1.54, "percent_on_the_guest": 48}}, "+2": {"nearest_atoms_Å": {"S": [2.32, 2.32, 2.32, 2.33]}, "guest_off_its_site_Å": 0.02, "largest_move_of_a_host_atom_Å": 0.23, "the_cell's_moment_μB": 2, "moment_on_the_guest_μB": 1.45, "highest_filled_orbital": {"eV": 0.46, "percent_on_the_guest": 44}, "lowest_empty_orbital": {"eV": 2.59, "percent_on_the_guest": 35}}, "+1": {"nearest_atoms_Å": {"S": [2.37, 2.37, 2.38, 2.38]}, "guest_off_its_site_Å": 0.12, "largest_move_of_a_host_atom_Å": 0.26, "the_cell's_moment_μB": 3, "moment_on_the_guest_μB": 2.17, "highest_filled_orbital": {"eV": 1.67, "percent_on_the_guest": 48}, "lowest_empty_orbital": {"eV": 3.01, "percent_on_the_guest": 8}}}}, "DD-RSH-CAM": {"moments_and_shares": "Hirshfeld's and Voronoi's, in our DFT code", "nearest_atoms_of_the_replaced_atom_Å": {"S": [2.53, 2.53, 2.53, 2.54]}, "by_charge": {"+4": {"nearest_atoms_Å": {"S": [2.2, 2.2, 2.2, 2.2]}, "guest_off_its_site_Å": 0.02, "largest_move_of_a_host_atom_Å": 0.35, "the_cell's_moment_μB": 0, "highest_filled_orbital": {"eV": -0.42, "percent_on_the_guest": 0}, "lowest_empty_orbital": {"eV": 2.12, "percent_on_the_guest": 45}}, "+3": {"nearest_atoms_Å": {"S": [2.24, 2.24, 2.24, 2.24]}, "guest_off_its_site_Å": 0.02, "largest_move_of_a_host_atom_Å": 0.31, "the_cell's_moment_μB": 1, "moment_on_the_guest_μB": 0.72, "highest_filled_orbital": {"eV": 0.33, "percent_on_the_guest": 39}, "lowest_empty_orbital": {"eV": 2.11, "percent_on_the_guest": 47}}, "+2": {"nearest_atoms_Å": {"S": [2.32, 2.32, 2.32, 2.32]}, "guest_off_its_site_Å": 0.02, "largest_move_of_a_host_atom_Å": 0.23, "the_cell's_moment_μB": 2, "moment_on_the_guest_μB": 1.5, "highest_filled_orbital": {"eV": 0.28, "percent_on_the_guest": 40}, "lowest_empty_orbital": {"eV": 3.21, "percent_on_the_guest": 34}}, "+1": {"nearest_atoms_Å": {"S": [2.37, 2.38, 2.39, 2.39]}, "guest_off_its_site_Å": 0.12, "largest_move_of_a_host_atom_Å": 0.25, "the_cell's_moment_μB": 3, "moment_on_the_guest_μB": 2.25, "highest_filled_orbital": {"eV": 1.57, "percent_on_the_guest": 47}, "lowest_empty_orbital": {"eV": 3.63, "percent_on_the_guest": 29}}, "0": {"nearest_atoms_Å": {"S": [2.41, 2.42, 2.44, 2.55]}, "guest_off_its_site_Å": 0.23, "largest_move_of_a_host_atom_Å": 0.21, "the_cell's_moment_μB": 4, "moment_on_the_guest_μB": 2.98, "highest_filled_orbital": {"eV": 2.18, "percent_on_the_guest": 52}, "lowest_empty_orbital": {"eV": 3.75, "percent_on_the_guest": 3}}}}}, "structure": {"host": {"relaxed_in": "r²SCAN+rVV10", "relaxed_by": "our DFT code", "cell": {"a": 4.144, "c": 6.736}, "sites": [["Cd", "2b", "1/3", "2/3", 0], ["S", "2b", "1/3", "2/3", 0.3768]], "starting_structure": "a measured one from the Crystallography Open Database"}, "defect_in_r²SCAN+rVV10": {"supercell_vectors_Å": [[8.287, 0.0, -6.736], [-4.144, 7.177, -6.736], [4.144, 7.177, 6.736]], "the_16_nearest_atoms_from_the_guest_by_charge_Å": {"+3": [["S", 1.85, -1.09, -0.71], ["S", -0.02, 2.13, -0.75], ["S", -1.86, -1.05, -0.75], ["S", 0.01, 0.0, 2.26], ["Cd", -2.13, -1.26, 3.38], ["Cd", -2.05, -1.18, -3.47], ["Cd", 0.0, 2.5, 3.37], ["Cd", 0.04, 2.37, -3.49], ["Cd", 4.23, 0.06, 0.02], ["Cd", 2.08, -1.2, -3.49], ["S", 0.01, -0.01, -4.23], ["Cd", -4.23, 0.06, 0.08], ["Cd", -2.18, 3.63, 0.03], ["Cd", 2.06, -3.7, 0.07], ["Cd", 2.19, 3.64, 0.07], ["Cd", 2.22, -1.25, 3.4]], "+2": [["S", 1.89, -1.09, -0.73], ["S", 0.01, 2.17, -0.74], ["S", -1.89, -1.09, -0.74], ["S", 0.01, 0.0, 2.31], ["Cd", -2.04, -1.18, -3.42], ["Cd", 0.02, 2.37, -3.41], ["Cd", -2.1, -1.23, 3.38], ["Cd", 2.07, -1.19, -3.41], ["Cd", 0.0, 2.46, 3.37], ["Cd", -4.17, 0.04, 0.07], ["Cd", 2.15, -1.21, 3.37], ["Cd", 2.14, 3.6, 0.07], ["Cd", -2.13, 3.61, 0.02], ["Cd", 2.06, -3.65, 0.07], ["Cd", -2.05, -3.65, 0.02], ["Cd", 4.19, 0.05, 0.03]], "+1, not settled": [["S", -1.96, -1.11, -0.68], ["S", -0.06, 0.03, 2.35], ["S", -0.14, 2.27, -0.65], ["S", 1.89, -1.25, -0.71], ["Cd", -0.06, 2.38, -3.29], ["Cd", 2.01, -1.22, -3.33], ["Cd", 4.08, -0.02, 0.06], ["Cd", -2.11, -1.19, -3.3], ["Cd", 2.01, 3.57, 0.13], ["Cd", 2.01, -1.19, 3.4], ["S", -0.05, 0.0, -4.13], ["Cd", -0.09, 2.41, 3.43], ["Cd", -2.13, -1.21, 3.41], ["Cd", -2.13, -3.62, 0.05], ["Cd", -4.21, 0.0, 0.11], ["Cd", 2.01, -3.71, 0.12]]}}}, "notes": {"on all the methods": ["Charges from +4 to −2 were calculated, in a supercell of 48 atoms whose images lie 10.7 Å apart. There, at one mean-value k-point, away from Γ, VASP relaxed 50 defect structures with PBEsol, and then, with r²SCAN+rVV10, the best at each charge that the defect held. A relaxation stops, often at its first step in the second functional, once it is predicted to gain under 4 meV more in the first or 8 meV in the second (16 after its first step), and that gain is counted. One that runs out of steps may have up to 50 meV left. The size correction (after Kumagai and Oba) uses a static permittivity of 8.5 to 9.1 by axis. Of the structures in PBEsol, 20 began from random distortions, at charges of +4, +3, +2, +1 and 0. Where PBEsol left other forms near the best there, the lowest few were relaxed in r²SCAN+rVV10 too. That stage found no clearly lower state that is counted.", "Only the nearest neighbours are listed, so longer bonds may be left out.", "Every value leaves out spin–orbit coupling, which in r²SCAN+rVV10 hardly changes the host's gap. It is strong in the 5d shell of W, so any level or spin that involves that shell is less sure.", "The host was relaxed with its symmetry kept. On a coarser k-mesh that both codes took, VASP's gap with the supercell's PAW files differs from our DFT code's in HSE06 by −0.007 eV (−0.3%), and in DD-RSH-CAM by +0.011 eV (+0.4%).", "DD-RSH-CAM's share of exact exchange comes from the electronic permittivity in r²SCAN, and wasn't made self-consistent. Fitted to the screening in the random-phase approximation on r²SCAN's bands, its inverse range is 1.25 Å⁻¹.", "The search can still miss a lower structure. In 91 settled defects of a random sample, twelve further random starting structures at each charge that they held lowered the least energy at some Fermi level by over 0.1 eV in 11, in r²SCAN's first supercell. The median of those falls was 0.4 eV (17% of the gap), and the largest 1.9 eV. Counting unstable charges too, 27 of 424 states fell by over 0.1 eV. This record's values include no such further random structures.", "To scale any error here, 0.1 eV is 4.5% of this crystal's gap in HSE06. The tests and other runs of ours that the methods' notes cite mostly used earlier builds of the programs."], "on r²SCAN+rVV10": ["Aligned by the mean electrostatic potential, HSE06's valence-band top lies 0.38 eV below r²SCAN+rVV10's, and its conduction-band bottom 0.26 eV above r²SCAN+rVV10's, whose gap is 1.60 eV with the supercell's settings. Unless it is said below, a deep level stays put while those edges move, so its depth changes by that edge's shift.", "With r²SCAN+rVV10, VASP also relaxed the states that are stable or nearly so in a larger supercell, of 96 atoms whose images lie 13.5 Å apart, and corrected them likewise. That changed their energies by +0.05 eV at +4, +0.04 eV at +3, +0.02 eV at +2 and +0.10 eV at +1. One more state was run in that cell, but at a charge of 0 in a form that isn't r²SCAN+rVV10's stable one, a carrier that was held in the first cell didn't stay localised there by our test, which can be too strict, so its energy is less sure. The results include those changes, while the structures and the relaxation that follows a capture are the first cell's. Any other charge takes the change of the nearest one that was repeated. Counting from the valence-band top, the first cell alone gave (+3/+2) at 0.24 eV; (+2/+1) at 1.71 eV; (+1/0) not settled.", "The level (+1/0) isn't given: a further electron may well be held like the one before it, but this method can't show how deeply. It isn't known whether the defect can turn negative.", "At a charge of +3, with one unpaired electron and 90% of the atoms' spin on one W, it has 4 S at 2.26 Å, where Cd had 4 S at 2.53 Å. At a charge of +2, with two unpaired electrons and 90% of the atoms' spin on one W, it has 4 S at 2.30 Å, where Cd had 4 S at 2.53 Å. At a charge of +1, with three unpaired electrons and 86% of the atoms' spin on one W, it has 4 S at 2.36 Å, where Cd had 4 S at 2.53 Å.", "Of that relaxation, 0.13 eV is the correction for the cell's size, mostly for the ions' polarisation beyond it. The motion and its forces are only those within the cell. By the forces that set off that motion, the phonons' mean energy is 35 meV, and so the Huang–Rhys factor is 9.5. That makes the band 0.25 eV wide at half its height in the cold, and 0.33 eV at 300 K. The two states' parabolas cross 1.6 eV up, which is the classical barrier to capture without light. Any error in HSE06's gap passes into these energies. Stiff modes rule the phonons' mean energy, so the Huang–Rhys factor is a lower bound. This isn't the light of a transition within W's own d or f shells, which wasn't calculated. In our tests of an earlier version of this method in GaN, emission peaks were 0.15 to 0.9 eV too low, or 4 to 26% of its gap.", "Where W has a partly filled d or f shell, its levels are less sure, since r²SCAN misplaces such a shell. The spin isn't settled, since in the first supercell, with one unpaired electron the charge of +1 lies only about 0.07 eV higher than with three. That near the valence-band top, and at so high a charge, (+3/+2) may not lie in the gap at all, given the error of the correction for the cell's size.", "These further numbers aren't settled. By r²SCAN+rVV10's own states, at +4, +3, +2, +1, 0, −1 and −2, (+1/0) lies 0.17 eV inside the conduction band.", "These numbers aren't settled, and are only for information. With the Fermi level at the valence-band top, the formation energy came out at 4.02 eV or less at a charge of 0. A bound isn't a run's energy, but that of the next charge with a weakly bound carrier added.", "With the Fermi level at the valence-band top, the formation energy is 10.84 eV at a charge of −2. By these runs that charge is never stable, and in a larger cell the defect may not keep it.", "With the Fermi level less than 0.06 eV above the valence-band top its energy is below zero, so it would form until it had pushed the Fermi level back.", "At a charge of +4, where it isn't stable, the last carriers may be the band's own, which only so small a cell holds near the defect. The size correction reaches 3.0 eV in the first supercell, so the energy at a charge of +4 and +3 is less sure. The level (+3/+2) lies inside r²SCAN's own valence band, and would leave the gap if it moved with that edge to HSE06's.", "The chemical potentials rest on energies at 0 K in r²SCAN+rVV10, by our DFT code, of the elements, the host and any competing phases, each relaxed within its symmetry and searched for lower magnetic states in small cells. Those phases were picked from lists of known and predicted crystals by earlier calculations and learned potentials' estimates, so one may have been missed. Unmeasured cells that seem to be only the host with a little of the guest weren't counted."], "on HSE06": ["Our DFT code then relaxed the perfect cell and ten of the defect's structures in HSE06, on the same lattice but without dispersion forces. The perfect cell's atoms hardly moved. The valence-band top and the gap of 2.23 eV are HSE06's by our DFT code for the crystal's own cell, whose atoms were relaxed likewise, but on a k-mesh and with its symmetry kept. That hardly changed the gap.", "At each structure's end our DFT code searched for a lower electronic state, with the net spin free. The atoms were held in that search, so it can miss a state that is lower only once they have moved. For the states that count it found none more than 0.03 eV lower.", "With r²SCAN+rVV10, VASP also relaxed the states that are stable or nearly so in a larger supercell, of 96 atoms whose images lie 13.5 Å apart, and corrected them likewise. That changed their energies by +0.05 eV at +4, +0.04 eV at +3, +0.02 eV at +2 and +0.10 eV at +1. One more state was run in that cell, but at a charge of 0 in a form that isn't r²SCAN+rVV10's stable one, a carrier that was held in the first cell didn't stay localised there by our test, which can be too strict, so its energy is less sure. HSE06 wasn't run in that cell, and its energies at those charges are given the same changes. Any other charge takes the change of the nearest one that was repeated.", "As the Fermi level rises through the gap, the defect's charge goes from +3 to +2, then +1, then 0. (+3/+2) lies 0.20 eV above the valence-band top and 2.03 eV below the conduction-band bottom. (+2/+1) lies 1.78 eV above the valence-band top and 0.45 eV below the conduction-band bottom. (+1/0) isn't settled: at a charge of 0, a further electron may well be held like the one before it, but this method can't show by how much. It isn't known whether the defect can turn negative.", "At a charge of +3, with one unpaired electron and 69% of the atoms' spin on one W, it has 4 S at 2.25 Å, where Cd had 4 S at 2.53 Å. At a charge of +2, with two unpaired electrons and 72% of the atoms' spin on one W, it has 4 S at 2.32 Å, where Cd had 4 S at 2.53 Å. At a charge of +1, with three unpaired electrons and 72% of the atoms' spin on one W, it has 4 S at 2.38 Å, where Cd had 4 S at 2.53 Å.", "In HSE06 some of the charge is in a band at a charge of −2, so that state is left out.", "The defect's own relaxation in HSE06 gained 0.03 eV at +4, 0.01 eV at +3, 0.01 eV at +2, 0.01 eV at +1 and 0.04 eV at 0.", "At a charge of +1 the defect can capture a hole from the valence-band top, which frees 1.78 eV. The atoms then move, by 3.4 amu^½ Å in mass-weighted distance, and give 0.48 eV to phonons, so the emission peaks at 1.30 eV. Of that relaxation, 0.16 eV is the correction for the cell's size, mostly for the ions' polarisation beyond it. The motion and its forces are only those within the cell. By the forces that set off that motion, the phonons' mean energy is 35 meV, and so the Huang–Rhys factor is 14. That makes the band 0.30 eV wide at half its height in the cold, and 0.40 eV at 300 K. The two states' parabolas cross 0.89 eV up, which is the classical barrier to capture without light. Any error in HSE06's gap passes into these energies. Stiff modes rule the phonons' mean energy, so the Huang–Rhys factor is a lower bound. This isn't the light of a transition within W's own d or f shells, which wasn't calculated. This hybrid's light, as it's calculated here, wasn't checked against measurement.", "Where W has a partly filled d or f shell, its levels are less sure, since its starting structures and spins come from semilocal functionals, and a hybrid too can misplace such a shell. That near the valence-band top, and at so high a charge, (+3/+2) may not lie in the gap at all, given the error of the correction for the cell's size.", "These further numbers aren't settled. By HSE06's own states, at +4, +3, +2, +1, 0 and −2, (+1/0) lies 0.20 eV inside the conduction band."], "on DD-RSH-CAM": ["Our DFT code then relaxed the perfect cell and ten of the defect's structures in DD-RSH-CAM, on the same lattice but without dispersion forces. The perfect cell's atoms hardly moved. The valence-band top and the gap of 2.81 eV are DD-RSH-CAM's by our DFT code for the crystal's own cell, whose atoms were relaxed likewise, but on a k-mesh and with its symmetry kept. That hardly changed the gap. DD-RSH-CAM's share of exact exchange falls from 100% at short range to 18% at long range, which is the inverse of the crystal's electronic permittivity, and is half way between at 0.4 Å.", "At each structure's end our DFT code searched for a lower electronic state, with the net spin free. The atoms were held in that search, so it can miss a state that is lower only once they have moved. At a charge of 0 the state that counts is that search's, with four unpaired electrons, and lies 0.40 eV below the state with two unpaired electrons from which the search began, which is part of its gain on relaxing.", "With r²SCAN+rVV10, VASP also relaxed the states that are stable or nearly so in a larger supercell, of 96 atoms whose images lie 13.5 Å apart, and corrected them likewise. That changed their energies by +0.05 eV at +4, +0.04 eV at +3, +0.02 eV at +2 and +0.10 eV at +1. One more state was run in that cell, but at a charge of 0 in a form that isn't r²SCAN+rVV10's stable one, a carrier that was held in the first cell didn't stay localised there by our test, which can be too strict, so its energy is less sure. DD-RSH-CAM wasn't run in that cell, and its energies at those charges are given the same changes. Any other charge takes the change of the nearest one that was repeated.", "As the Fermi level rises through the gap, the defect's charge goes from +4 to +3, then +2, then +1, then 0. (+4/+3) lies 0.11 eV above the valence-band top and 2.70 eV below the conduction-band bottom. (+3/+2) lies 0.36 eV above the valence-band top and 2.45 eV below the conduction-band bottom. (+2/+1) lies 2.06 eV above the valence-band top and 0.75 eV below the conduction-band bottom. (+1/0) lies 2.76 eV above the valence-band top and 0.05 eV below the conduction-band bottom. No negative state was found to be stable in the gap.", "That puts (+3/+2) 2.02 eV and (+2/+1) 0.44 eV below HSE06's conduction-band bottom.", "At a charge of +4, it has 4 S at 2.20 Å, where Cd had 4 S at 2.53 Å. At a charge of +3, with one unpaired electron and 71% of the atoms' spin on one W, it has 4 S at 2.24 Å, where Cd had 4 S at 2.53 Å. At a charge of +2, with two unpaired electrons and 75% of the atoms' spin on one W, it has 4 S at 2.32 Å, where Cd had 4 S at 2.53 Å. At a charge of +1, with three unpaired electrons and 75% of the atoms' spin on one W, it has 4 S at 2.38 Å, where Cd had 4 S at 2.53 Å. At a charge of 0, with four unpaired electrons and 75% of the atoms' spin on one W, it has 4 S at 2.41 to 2.55 Å, where Cd had 4 S at 2.53 Å.", "In DD-RSH-CAM some of the charge is in a band at a charge of −2, so that state is left out.", "The defect's own relaxation in DD-RSH-CAM gained 0.03 eV at +4, 0.01 eV at +3, 0.00 eV at +2, 0.02 eV at +1 and 0.52 eV at 0.", "At a charge of +1 the defect can capture a hole from the valence-band top, which frees 2.06 eV. The atoms then move, by 3.6 amu^½ Å in mass-weighted distance, and give 0.55 eV to phonons, so the emission peaks at 1.51 eV. Of that relaxation, 0.16 eV is the correction for the cell's size, mostly for the ions' polarisation beyond it. The motion and its forces are only those within the cell. By the forces that set off that motion, the phonons' mean energy is 36 meV, and so the Huang–Rhys factor is 15. That makes the band 0.33 eV wide at half its height in the cold, and 0.43 eV at 300 K. The two states' parabolas cross 1.0 eV up, which is the classical barrier to capture without light. Any error in DD-RSH-CAM's gap passes into these energies. Stiff modes rule the phonons' mean energy, so the Huang–Rhys factor is a lower bound. This isn't the light of a transition within W's own d or f shells, which wasn't calculated. This hybrid's light, as it's calculated here, wasn't checked against measurement.", "Where W has a partly filled d or f shell, its levels are less sure, since its starting structures and spins come from semilocal functionals, and a hybrid too can misplace such a shell. That near the valence-band top, and at so high a charge, (+4/+3) may not lie in the gap at all, given the error of the correction for the cell's size."]}, "run_times": ["HSE06 single point, with a search for lower states, in our DFT code, 2 runs (48 atoms): 173 to 574 s each on 8 vCPUs (AMD EPYC, Intel Xeon).", "HSE06 relaxation, with a search for lower states, in our DFT code, 11 runs (48 atoms): 250 to 4,196 s each on 8 vCPUs (AMD EPYC, Intel Xeon).", "HSE06 band edges of the host in our DFT code (4 atoms): 19 s on 16 vCPUs (Intel Xeon).", "HSE06 relaxation of the host's own cell in our DFT code (4 atoms): 7 s on 8 vCPUs (AMD EPYC).", "DD-RSH-CAM single point, with a search for lower states, in our DFT code, 2 runs (48 atoms): 212 to 415 s each on 8 vCPUs (AMD EPYC, Intel Xeon).", "DD-RSH-CAM relaxation, with a search for lower states, in our DFT code, 11 runs (48 atoms): 409 to 4,503 s each on 8 vCPUs (AMD EPYC, Intel Xeon).", "DD-RSH-CAM band edges of the host in our DFT code (4 atoms): 26 s on 16 vCPUs (Intel Xeon).", "DD-RSH-CAM relaxation of the host's own cell in our DFT code (4 atoms): 24 s on 8 vCPUs (Intel Xeon).", "HSE06 single point of a reference in our DFT code, 2 runs (1 to 2 atoms): 14 to 24 s each on 8 vCPUs (AMD EPYC).", "r²SCAN+rVV10 single point, with a search for lower states, in our DFT code, 4 runs (48 atoms): 30 to 90 s each on 8 vCPUs (AMD EPYC, Intel Xeon).", "r²SCAN+rVV10 single point of a reference in our DFT code, 2 runs (1 to 2 atoms): 4 to 9 s each on 8 vCPUs (AMD EPYC, Intel Xeon)."]}